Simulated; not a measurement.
{"formula": "Hf3Nb2Ga3", "space_group": "P6_3/mcm", "property": "surface energy and work function", "of": {"face": "(1 0 -1 0)", "termination": "Ga, with Nb at 0.43 Å beneath it as cut"}, "method": {"name": "r²SCAN on a slab", "program": "dft", "known_error": "In our r²SCAN tests, work functions were 0.2 eV too low on average and up to 0.7 (37 faces of 16 crystals), and five elements' mean surface energies within 21% of measurement; compounds' are untested."}, "notes": ["The surface stress is rough: in our test on one face of a metal, it went from 0.8 to 1.9 N/m with the mesh and the thickness.", "The cut breaks 18.6 Hf–Nb (3.32 Å), 18.6 Nb–Ga (2.78 Å), 9.3 Ga–Ga (3.18 Å) and 9.3 Hf–Ga (2.82 Å) bonds per nm², for the two new faces together.", "The slab is bare and stoichiometric. A learned potential (PET-OMat) chose its cut and starting positions, from which r²SCAN relaxed it. A reconstruction may have been missed, and no other thickness was tried.", "The values leave out spin–orbit coupling."], "values": {"surface_energy_J_per_m2": 2.11, "work_function_eV": 4.8, "tensile_surface_stress_averaged_over_directions_N_per_m": 3.6, "outer_atoms_move_out_from_slab_middle_A": {"Ga": 0.05}}, "structure": {"cell": {"a": 7.9, "c": 5.437}, "sites": [["Hf", "6g", 0.2472, 0, 0.25], ["Nb", "4d", "1/3", "2/3", 0], ["Ga", "6g", 0.6039, 0, 0.25]], "relaxed_in": "r²SCAN", "starting_structure": "a measured one from the Crystallography Open Database", "slab": {"atoms": 32, "thickness_A": 13.7, "surface_cell": {"a": 5.44, "b": 7.9, "gamma": 90.0}}}, "ground_state": {"method": "r²SCAN", "program": "dft", "energy_above_hull_meV_per_atom": 0, "magnetic_order": "none"}, "run_times": {"this_property": ["The learned potential PET-OMat, first guess at the structure, which DFT may not use (16 atoms): 8 s on 4 vCPUs (Intel Xeon).", "The learned potential PET-OMat, screening and relaxations of candidate slabs, 3 runs (at most 112 atoms): from 71 s (1 face) to 3.1 min (11 faces) on 16 vCPUs (AMD EPYC), summing to 6.3 min.", "r²SCAN relaxation in a fixed cell, 2 runs (32 atoms, cell with vacuum, 5 steps): 56 s (25 k-points) and 3.2 min (35 k-points) on 4 vCPUs (Intel Xeon).", "r²SCAN relaxation in a fixed cell, 2 runs (cell with vacuum): 32 s (32 atoms, 25 k-points, 4 steps) and 2.0 min (48 atoms, 20 k-points, 7 steps) on 16 vCPUs (AMD EPYC).", "r²SCAN relaxation in a fixed cell (48 atoms, 20 k-points, cell with vacuum, 6 steps): 8 s on one H100 GPU.", "r²SCAN single point, 5 runs: from 20 s (16 atoms, 588 k-points) to 4.1 min (16 atoms, 700 k-points) on 4 vCPUs, summing to 11 min.", "r²SCAN single point (32 atoms, 49 k-points, cell with vacuum): 27 s on 16 vCPUs (AMD EPYC).", "r²SCAN single point, 2 runs (48 atoms, 42 k-points, cell with vacuum): 6 to 7 s each on one H100 GPU.", "Together these used 3.5 vCPU-hours and 21 s of an H100.", "These runs were for 5 cuts of its faces together."]}}